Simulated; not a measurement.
{"formula": "Ca2Rh3Ge", "space_group": "R-3m", "property": "optical response and colour of a metal", "method": {"name": "r²SCAN", "program": "dft", "known_error": "In our tests on 21 metals, its reflectance near 633 nm missed the measured one by 4 percentage points in the median, but by 19 to 28 in copper, TiN and AuAl₂, and in an earlier test by 38 in VN."}, "notes": ["The spectrum is that of independent particles, without local fields or spin–orbit coupling. The free electrons' damping isn't calculated, but taken as 0.1 eV. The transitions between bands are smeared by 0.1 eV, and their lifetimes, which would smooth peaks and dips, are left out.", "A reflectance is a flat surface's at normal incidence, and the colour is that of its mirror reflection in daylight. They and ε are means over polarisations. The film is free-standing and has that mean ε, and the sunlight is AM1.5G. The sphere is far smaller than the wavelength, and a value for a range is a mean over photon energy.", "The lowest plasmon is taken as the first energy at which ε₁ rises through zero with an ε₂ under 2, or under 5 if that zero is sharp. The strongest peak of energy loss can lie far higher. Over 8 eV ε₁ often grazes zero, so the plasmon can be many eV wide, and another zero could have counted. Its energy hasn't been tested against measurement."], "structure": {"cell": {"a": 5.529, "c": 11.951}, "sites": [["Ca", "6c", 0, 0, 0.3725], ["Rh", "9d", 0.5, 0, 0.5], ["Ge", "3a", 0, 0, 0]], "relaxed_in": "r²SCAN", "starting_structure": "a calculated one from the Open Quantum Materials Database"}, "values": {"unscreened_plasma_energy_of_free_electrons_eV": 4.14, "least_unscreened_plasma_energy_over_polarisations_eV": 3.7, "polarisation_of_plasmon_and_onset": "along c", "lowest_plasmon_eV": 10.77, "interband_onset_eV": null, "reflectance_percent": {"450 nm": 58, "550 nm": 61, "633 nm": 62, "650 nm": 62}, "permittivity_at_633_nm": {"ε1": -7.0, "ε2": 22}, "interband_ε2": {"0.5 eV": 54, "0.75 eV": 50, "1 eV": 34, "1.25 eV": 29, "1.5 eV": 27, "2 eV": 21, "3 eV": 8.1, "5 eV": 8.4}, "plasmonic_quality_−ε1/ε2_at_633_nm": 0.33, "colour_CIELAB": {"L*": 82, "a*": -1, "b*": 3, "C*": 4}, "sunlight_absorbed_by_an_opaque_piece_percent": 38, "daylight_through_a_10_nm_film_percent": 23, "width_of_hyperbolic_range_eV": 0.0, "absorption_of_a_small_sphere_in_water_um2_per_um3": {"400 to 700 nm": 20, "700 to 1350 nm": 4.9}, "mean_interband_ε2_from_800_to_2500_nm": 37}, "ground_state": {"method": "r²SCAN", "program": "dft", "energy_above_hull_meV_per_atom": 0, "magnetic_order": "none"}, "notes_on_the_results": {"notes": ["The free electrons' plasma energy is 4.14 eV (3.7 across c and 4.9 along c). The plasmon is given for light polarised along c, where the crystal conducts best. That polarisation's ε₁ first rises through zero at 4.36 eV, but with an ε₂ of 6.5 that is too damped to count as a plasmon. The lowest zero that is sharp, or has little loss, is the plasmon at 10.77 eV.", "Up to 8 eV, the mean ε₂ of the transitions between bands has a local peak of 8.4 at 5.0 eV. For light polarised along c, the ε₂ of the transitions between bands is already over 1 at 0.3 eV, the lowest energy that is looked at, so no onset is given. A clear window, in which it stays under 1 just above the plasmon, is looked for only where the plasmon lies under 5 eV.", "At 633 nm, depending on the polarisation, it reflects 60% across c and 66% along c, a contrast of 6 points.", "The absorption of a small sphere of it in water has no strong, clear peak between 0.5 and 5 eV, but rises to 55 μm² per μm³ by 5 eV. The sphere's plasmon needs ε₁ near −3.5 and a small ε₂.", "From 5.91 eV to 6.77 eV, ε₁ is negative for one polarisation and positive for another, and that is the widest of several such stretches. But to count as hyperbolic it has to be larger in size than ε₂ in both, and no such range is 0.05 eV wide. Within that stretch it comes nearest at 6.08 eV, where ε is 0.42 + 4.4i across c and −1.3 + 5.5i along c."]}, "run_times": {"this_property": ["r²SCAN single point with independent-particle optics (6 atoms, 676 k-points, 338-point k-mesh for the optics, 100 bands, k·p interpolation between the k-points): 49 s on 4 vCPUs (AMD EPYC)."]}}